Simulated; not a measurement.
{"formula": "Na2Sb4O7", "space_group": "C2/c", "property": "point defect", "of": {"defect": "Mg on Na's site"}, "method": {"name": "r²SCAN supercell at one k-point, searched from several starting structures in PBEsol, corrected for its size, and set against HSE06's band edges", "program": "VASP 6.6.1, with our DFT code for the band edges and the permittivity, and pydefect 0.10.1 for the correction"}, "notes": ["Charges from +1 to −1 were calculated, in a supercell of 52 atoms whose images lie 10.2 Å apart. There, at one mean-value k-point, away from Γ, VASP relaxed twelve defect structures with PBEsol, and then, with r²SCAN, the best at each charge that the defect held. A relaxation stops, often at its first step in the second functional, once it is predicted to gain under 4 meV more in the first or 8 meV in the second, and that gain is counted. One that runs out of steps may have up to 50 meV left. The size correction (after Kumagai and Oba) uses a static permittivity of 9 to 22 by axis.", "The remaining notes are on the crystal's structure and ground state.", "The gap in r²SCAN is typically 20 to 30% too narrow, by our tests."], "caution": "Some of these results are doubtful; see the notes after them.", "structure": {"cell": {"a": 11.259, "b": 16.712, "c": 5.688, "beta": 117}, "sites": [["Na", "8f", 0.0801, 0.0931, 0.0731], ["Sb", "8f", 0.1421, 0.2453, 0.682], ["Sb", "8f", 0.214, 0.4318, 0.2758], ["O", "4e", 0, 0.8044, 0.25], ["O", "8f", 0.1357, 0.1357, 0.4932], ["O", "8f", 0.2067, 0.3158, 0.0422], ["O", "8f", 0.1935, 0.0131, 0.8996]], "relaxed_in": "r²SCAN", "starting_structure": "a measured one from the Crystallography Open Database"}, "values": {"host_band_gap_eV": 4.04, "stable_charges": [1, 0, -1], "transition_levels": [{"charges": "+1/0", "above_valence_band_eV": 2.86, "below_conduction_band_eV": 1.18, "kind": "electron localised at the defect"}, {"charges": "0/-1", "above_valence_band_eV": null, "below_conduction_band_eV": null}], "formation_energy_with_fermi_level_at_valence_band_top_eV": {"+1": -1.07, "0": 1.78, "-1": 5.36}, "formation_energy_with_fermi_level_in_mid_gap_eV": 0.95, "growth_for_these_energies": {"favours_the_defect": "most", "chemical_potentials_from_elements_at_0_K_eV": {"Mg": -3.66, "Na": -1.7}, "in_equilibrium_with": ["elemental Sb", "solid MgSb₂O₄ from the Materials Project", "solid Na₃Mg₂SbO₆ from OQMD"]}, "unpaired_electrons": {"+1": 0, "0": 1, "-1": 0}, "capture_of_a_carrier": {"charge_before": 0, "captures": "hole", "zero_phonon_line_eV": 2.86, "relaxation_energy_eV": 1.63, "mean_phonon_energy_meV": 37, "huang_rhys_factor": 43.8, "classical_barrier_to_nonradiative_capture_eV": 0.23, "emission_peak_if_radiative_eV": 1.22, "emission_width_at_300_K_eV": 0.74}}, "ground_state": {"method": "r²SCAN", "program": "our DFT code", "energy_above_hull_meV_per_atom": 0, "magnetic_order": "none"}, "notes_on_the_results": {"notes": ["Aligned by the mean electrostatic potential, HSE06's valence-band top lies 0.45 eV below r²SCAN's, and its conduction-band bottom 0.24 eV above r²SCAN's, whose gap is 3.35 eV with the supercell's settings. These values leave out spin–orbit coupling, which hardly changes the ground state's gap. Unless it is said below, a deep level stays put while those edges move, so its depth changes by that edge's shift.", "At the level (+1/0) the electron is localised on a single Sb (one with 4 O neighbours). Its energy is taken from the orbital that it fills, in the distorted cell with that orbital empty, since r²SCAN would spread it out, and moves with the conduction-band bottom from r²SCAN to HSE06. The level (0/−1) isn't settled, since if the localised electron comes out too deep, it comes out too near the conduction band. The crossing (+1/−1) doesn't depend on that, and lies 3.21 eV above the valence-band top.", "At a charge of +1, it has 5 O at 2.04 to 2.21 Å, where Na had 5 O at 2.29 to 2.46 Å. At a charge of −1, it has 6 O at 2.07 to 2.22 Å, where Na had 5 O at 2.29 to 2.46 Å, and lies 0.4 Å off the site, and one O atom has moved 1.4 Å off its site. At a charge of 0 the defect has the localised electron. 52% of its orbital is on one Sb, with 28% in all on three O nearby. The Sb's 4 bonds to O, of 1.95 to 2.39 Å, lengthen by between 0.05 and 0.67 Å. The Sb moves 0.33 Å relative to those neighbours. A bond breaks between one O and one Sb, which part from 2.21 to 2.88 Å.", "At a charge of 0 the defect can capture a hole from the valence-band top, which frees 2.86 eV. The atoms then move, by 5.6 amu^½ Å in mass-weighted distance, and give 1.63 eV to phonons, so the emission peaks at 1.22 eV. Of that relaxation, 0.40 eV is the correction for the cell's size, mostly for the ions' polarisation beyond it. The motion and its forces are only those within the cell. By the forces that set off that motion, the phonons' mean energy is 37 meV, and so the Huang–Rhys factor is 44. That makes the band 0.58 eV wide at half its height in the cold, and 0.74 eV at 300 K. The two states' parabolas cross 0.23 eV up, which is the classical barrier to capture without light. Any error in HSE06's gap passes into these energies. Stiff modes rule the phonons' mean energy, so the Huang–Rhys factor is a lower bound. The hole is taken from its band's edge, though by this method it first traps itself in this crystal, by 0.67 eV, which would lower the zero-phonon line by as much. In our tests in GaN, this method's emission peaks were 0.15 to 0.9 eV too low.", "By this method an electron also traps itself in the perfect crystal, by 0.43 eV, so no more than the rest of its depth binds it to the defect.", "These numbers aren't settled, and are only for information. Counted from the valence-band top, the runs put the level (0/−1) at 3.57 eV.", "O₂ is taken as no richer than at 1000 K and 1 bar, and all else is at 0 K. With the Fermi level less than 1.07 eV above the valence-band top its energy is below zero, so it would form until it had pushed the Fermi level back.", "Only the nearest neighbours are listed, so longer bonds may be left out. HSE06 often makes so wide a gap too narrow, by a few tenths of an eV or, in the widest, by over 2 eV, so levels may lie further from one edge or both than is given, and one just inside the true gap may be missed. The edges' error also passes into the formation energies of charged states, and of those with a shallow or localised carrier."], "on_the_method": {"known_error": "Twenty donors' levels were 0.15 eV from measured ones on average, but the seven deeper than 0.1 eV were 0.4 off and the worst 1.4; formation energies were 0.5 eV off for Schottky and Frenkel pairs, nearly all in halides, and a like calculation of neutral oxygen vacancies was 0.8 eV off."}}, "run_times": {"this_property": ["Our DFT code, r²SCAN single point (26 atoms, 24 k-points): 17 s on 4 vCPUs (Intel Xeon).", "Our DFT code, HSE06 single point with band energies (26 atoms, 18 k-points, bands at 3 k-points): 2.5 min on 16 vCPUs (Intel Xeon).", "Our DFT code, r²SCAN single point with band energies (26 atoms, 45 k-points, bands at 4 k-points): 13 s on 16 vCPUs (Intel Xeon).", "Our DFT code, r²SCAN DFPT Γ-point phonons, permittivity and Born charges with their ground state (26 atoms, 24 k-points, further k-points of its own for the field's response): 2.4 min on 16 vCPUs (Intel Xeon).", "pydefect, finite-size charge corrections, 19 runs: 2 to 3 s each on 4 vCPUs (AMD EPYC), summing to 40 s.", "Its runs, timed or not, include those on the perfect crystal, and any on an element, but not those behind its hull of competing phases."]}}